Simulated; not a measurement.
{"title": "Selective deposition: binding and first reactions of Mo(PhEt)₂ [bis(ethylbenzene)molybdenum] on TiN(111), with a full layer of NH in the places of the next N", "notation": "A star marks what is bound to the surface. PhEt is ethylbenzene.", "series": [{"series": "Selective deposition: Mo(PhEt)₂ [bis(ethylbenzene)molybdenum] on each surface", "what_changes": "the surface"}, {"series": "Selective deposition: each precursor on TiN(111), with a full layer of NH in the places of the next N", "what_changes": "the precursor"}], "method": {"slab": "The slab was cut from the bulk crystal, with 7 atomic layers, of which 4 are Ti. The lowest 3 are held at the bulk's places. A held layer of O covers its back. Its pattern was then repeated in a wider cell. For this record DFT relaxed all but the 76 held atoms of the slab's 190 (Ti₇₆N₇₆H₁₉O₁₉), in a periodic cell of 13.02 by 13.02 Å at 120° (1.47 nm²) that is 32.5 Å high.", "dft": "Plane-wave PAW DFT, with a cutoff of 540 eV (around which the plane waves fade out), a 3×3 mesh of k-points shifted from Γ by 0.5 and 0.5 of a step, Gaussian smearing of 0.2 eV and a dipole correction. Each gas is one molecule in a box, at the same cutoff. Structures were converged on r²SCAN+rVV10's own forces, to 0.03 eV/Å unless a doubt says otherwise, by our optimiser, in which a learned potential only chooses the next point. Each energy is then a single point with a search for lower electronic states, magnetic ones included. The values in optB88-vdW, rev-vdW-DF2 and RPBE are such single points on r²SCAN+rVV10's structures, and not those methods' own minima or saddles. RPBE has no dispersion term, so can put a state that dispersion binds, as it does a large adsorbed molecule, far too high.", "search_for_poses": "Poses of the whole molecule were proposed by the learned potential PET-MAD-S 1.6.0 and another learned potential, from 240 starts and by brief heating. DFT relaxed 7 of the lowest. The bound state is the lowest that stayed whole, of those and of the reactions' own starts, and a lower one may exist.", "search_for_reactions": "The sorts of reaction were chosen by rule, from the molecule's groups and the face's sites. Each was searched with the potential PET-MAD (PET-MAD-S 1.6, learned from r²SCAN without spin), with D3(BJ) added, from many docked starts at a few sites of each kind and from the lowest poses, by climbing from half-made bonds and by driving them. DFT followed the likeliest paths of the likeliest sorts, going by their tops and by how firmly their products are held. A product is its own path's, and a lower one may lie at another site. A saddle has a negative curvature in DFT, and was followed down on both sides. No barrier was searched for between the gas, the bound state and a path's own start. A lower path, or another reaction altogether, may exist.", "warnings": "The optimiser's points go through the program's interface for dynamics, which can warn of a trajectory's energy whenever the search jumps to an unrelated structure. A real change of electronic state at a given structure shows against its single point, and is then listed as a doubt.", "states": "All of these are r²SCAN+rVV10's, unless a key names another method. An atom's number is its place in the cell, and a bonded neighbour is any atom within about 1.3 times the sum of the covalent radii, which at a saddle can be a mere contact. Energies count from the surface before the step, with any arriving gas far away. An imaginary wavenumber is from DFT's curvature along a direction that the optimiser's model gave, so its size is a lower limit. Atoms' moments are Hirshfeld's. Where a molecule has no bound empty level, its LUMO is a state of its box. The dipole is the whole cell's, and is positive where its positive end is on top. Lists of vibrations hold the other atoms still, and so can give a smaller imaginary one. Positions are those of the molecule and the atoms that hold it, with the vacuum along +z."}, "known_errors": ["This method's transition states missed our check against measurements: r²SCAN+rVV10 put 18 of 19, mostly of small molecules on silicon and metals, lower against the gas than experiments do, and was off by 0.38 eV on average (76% of their mean size, or 3.7 decades in a rate at 250 °C), and rev-vdW-DF2 by 0.30 eV (59%). A second check judged r²SCAN+rVV10's mean errors by pass marks that we fixed beforehand. Its measurements are mostly of small molecules, and its desorptions mostly of weakly bound ones, near 200 K. The 55 free-energy barriers to desorption from metals were 22% off, mostly too high, which passes, but is no better than guessing one value for all (rev-vdW-DF2 was 30% off, mostly too low, and misses). Without Au and Ag r²SCAN+rVV10's error is 32%, which would miss. The 31 on bare oxides and graphite were 18% off, which passes (rev-vdW-DF2 was 29% off, and misses). The 20 prefactors of desorption were 1.5 decades off, mostly too high, which only just passes, but is no better than guessing one value for all. The 16 free-energy barriers to a first reaction on metals were 26% off, mostly too low, which misses (rev-vdW-DF2 was 26% off, mostly too low, and misses). The 14 free-energy barriers to a layer's decomposition on metals were 51% off, mostly too high, which misses, and is no better than guessing one value for all (rev-vdW-DF2 was 50% off, and misses). The worst was four times too high, in a perfect layer that left its fragments no free site, and 3 more layers gave no value. The 10 chances that a precursor reacts at a collision were 4.2 decades off, too high in 8, which misses, and is no better than guessing one value for all (rev-vdW-DF2 was 4.0 decades off, too high in 8, and misses). About half of those references are our estimates from the dose that saturates a face, whereas the calculation is for its best site. The 12 chances that H₂ or CH₄ reacts at a collision with a metal were 1.6 decades off, too high in 12, which passes (rev-vdW-DF2 was 1.0 decades off, too high in 10, and passes). The 43 full layers' densities were 27% off, which misses. On metals the outcome was right for 42 of 43 molecules that react on heating, and 18 of 27 that leave whole, which misses. Another 5 of its slowest cases hadn't ended. No rate was checked for a precursor of Mo, Ru or Hf, on a native oxide, or for any precursor on a layer.", "In r²SCAN+rVV10, 39 bound states moved by 0.02 eV on average (1% of the binding), and by 0.2 eV at most. The tops of 34 fastest reactions moved by 0.11 eV (11% of the barrier): four were lower by 0.1 to 0.5 eV, and three were higher, the worst by 0.8 and 1.2 eV. Once a slower reaction's top fell by 0.5 eV, which made it the fastest. Both searches share their potentials and their rules for sites, so they can miss the same path.", "Outside the rates, energies are electronic ones, extrapolated to no smearing, with no zero-point, thermal or entropy terms and no spin–orbit coupling. They hold for this slab and coverage, and the slab's size wasn't varied for this case.", "The face is one ideal slab, without steps, defects or impurities other than any that its description names, and it carries one such molecule in each cell.", "These are calculated steps on ideal slabs, and no forecast of whether or where a film grows, even where the methods agree. A rule that we built on such steps called 22 of 50 published cases of selective deposition rightly (44%), where always saying “no selectivity” gets 25."], "doubts": ["The full, ordered layer is an idealised ending."], "binding": {"value": {"quantity": "adsorption energy, which is negative where it binds. With its sign turned it's the barrier to desorption, if none lies in the way of adsorption", "eV": {"r²SCAN+rVV10": -1.01, "optB88-vdW": -1.13, "rev-vdW-DF2": -0.84, "RPBE": 0.58}, "agreement": "The slab's 3 methods with dispersion agree on the sign, and span 0.29 eV, or 29% of r²SCAN+rVV10's value. RPBE, without dispersion, has the opposite sign to r²SCAN+rVV10."}, "relaxed_poses_above_the_lowest_in_r²SCAN+rVV10_eV": "0.00, 0.00, 0.00, 0.05, 0.08, 0.29, 0.79 (it reacted). These are the relaxations' own energies, before any search for a lower magnetic state.", "held_by": "no bond or hydrogen bond, going by distances", "shortest_distances_Å": {"its H to the face's H": 2.03}, "states": {"the surface alone": {"bonded_neighbours_Å": {"H158": "N139 1.01", "H171": "N152 1.01"}, "bader_charges_e": {"H158": 0.35, "H171": 0.35}, "work_function_eV": 2.49, "dipole_e_Å": 2.78}, "the free molecule": {"bonded_neighbours_Å": {"Mo191": "12 C at 2.27 to 2.28", "H209": "C199 1.09", "H227": "C217 1.09"}, "bader_charges_e": {"Mo191": 1.01, "H209": 0.02, "H227": 0.02}, "homo_lumo_gap_eV": {"r²SCAN+rVV10": 1.87}}, "the bound molecule": {"bonded_neighbours_Å": {"H158": "N139 1.01", "H171": "N152 1.01", "Mo191": "12 C at 2.27 to 2.29", "H209": "C199 1.09", "H227": "C217 1.09"}, "bader_charges_e": {"H158": 0.36, "H171": 0.36, "Mo191": 1.01, "H209": 0.05, "H227": 0.06, "sum over the atoms from the gas": -0.01}, "work_function_eV": 2.52, "dipole_e_Å": 2.76}}, "vibrations": {"method": "r²SCAN+rVV10, harmonic, with imaginary wavenumbers written as negative", "moving_atoms": "C16H20Mo", "zero_point_energy_less_the_reactants_eV": 0.02, "wavenumbers_per_cm": [3162, 3161, 3152, 3152, 3146, 3145, 3138, 3137, 3128, 3127, 3089, 3088, 3079, 3079, 3044, 3042, 3006, 3005, 3002, 3000, 1544, 1524, 1504, 1496, 1493, 1480, 1479, 1477, 1470, 1469, 1466, 1461, 1427, 1424, 1418, 1401, 1392, 1391, 1333, 1331, 1330, 1325, 1263, 1255, 1214, 1210, 1162, 1154, 1148, 1139, 1093, 1084, 1070, 1065, 1024, 1022, 1015, 1010, 1001, 997, 963, 962, 942, 924, 918, 902, 877, 864, 840, 831, 819, 804, 796, 790, 772, 760, 672, 666, 646, 609, 589, 566, 503, 470, 459, 448, 435, 396, 373, 353, 347, 341, 335, 326, 244, 234, 224, 223, 171, 135, 122, 114, 113, 67, 65, 56, 55, 43, 26, 20, 17]}, "positions_Å": "N139 6.85 8.31 15.35; N152 4.79 3.56 15.35; H158 6.84 8.42 16.35; H171 4.70 3.48 16.35; Mo191 6.66 5.56 19.82; C192 10.95 7.37 18.82; C193 9.97 6.21 18.97; C194 8.62 6.68 19.43; C195 8.31 6.78 20.81; C196 7.06 7.30 21.24; C197 6.10 7.72 20.29; C198 6.40 7.63 18.91; C199 7.66 7.12 18.49; H200 11.93 7.03 18.46; H201 10.57 8.11 18.11; H202 11.10 7.88 19.78; H203 10.36 5.48 19.68; H204 9.86 5.69 18.01; H205 9.04 6.45 21.55; H206 6.83 7.35 22.30; H207 5.14 8.09 20.61; H208 5.67 7.94 18.17; H209 7.88 7.04 17.43; C210 8.33 1.21 18.81; C211 8.48 2.73 18.94; C212 7.20 3.38 19.39; C213 6.89 3.50 20.77; C214 5.65 4.05 21.19; C215 4.70 4.48 20.22; C216 5.00 4.35 18.84; C217 6.24 3.81 18.43; H218 9.25 0.75 18.46; H219 8.06 0.77 19.78; H220 7.53 0.96 18.11; H221 8.78 3.16 17.98; H222 9.28 2.96 19.66; H223 7.61 3.18 21.51; H224 5.43 4.15 22.24; H225 3.76 4.91 20.54; H226 4.29 4.70 18.10; H227 6.47 3.72 17.38"}, "reactions": [{"sort": "loss of its PhEt to the gas", "equation": "Mo(PhEt)₂ → Mo(PhEt)* + PhEt", "reacting_bonds": {"where_the_path's_search_began": "at an NH bonded to three Ti", "bonds_to_break": ["Mo191–C194", "Mo191–C195", "Mo191–C196", "Mo191–C197", "Mo191–C198", "Mo191–C199"], "pairs_that_the_search_drew_together": ["Mo191–H153", "Mo191–N134"], "bonds_free_to_break_or_stay": ["N134–H153"]}, "outcome": "Three saddles were found on the path.", "values": [{"quantity": "barrier, from the bound molecule to the highest saddle", "eV": {"r²SCAN+rVV10": 2.19, "optB88-vdW": 2.1, "rev-vdW-DF2": 2.18, "RPBE": 2.44}, "agreement": "The slab's 3 methods with dispersion span 0.09 eV, or 4% of r²SCAN+rVV10's value."}, {"quantity": "energy of the highest saddle, from the reactants apart", "eV": {"r²SCAN+rVV10": 1.19, "optB88-vdW": 0.97, "rev-vdW-DF2": 1.34, "RPBE": 3.02}, "agreement": "The slab's 3 methods with dispersion agree on the sign, and span 0.37 eV, or 31% of r²SCAN+rVV10's value. RPBE, without dispersion, has the same sign as r²SCAN+rVV10."}, {"quantity": "reaction energy with all the products on the surface, from the reactants apart", "eV": {"r²SCAN+rVV10": -0.91, "optB88-vdW": -1.18, "rev-vdW-DF2": -0.82, "RPBE": 0.92}, "agreement": "The slab's 3 methods with dispersion agree on the sign, and span 0.36 eV, or 40% of r²SCAN+rVV10's value. RPBE, without dispersion, has the opposite sign to r²SCAN+rVV10."}, {"quantity": "reaction energy with the by-product in the gas, from the reactants apart", "eV": {"r²SCAN+rVV10": -0.2, "optB88-vdW": -0.31, "rev-vdW-DF2": -0.17, "RPBE": 0.57}, "agreement": "The slab's 3 methods with dispersion agree on the sign, and span 0.14 eV, or 70% of r²SCAN+rVV10's value. RPBE, without dispersion, has the opposite sign to r²SCAN+rVV10."}, {"quantity": "desorption energy of the by-product, which includes the surface's relaxation afterwards, with no barrier searched for", "eV": {"r²SCAN+rVV10": 0.71, "optB88-vdW": 0.88, "rev-vdW-DF2": 0.65, "RPBE": -0.35}, "agreement": "The slab's 3 methods with dispersion agree on the sign, and span 0.23 eV, or 32% of r²SCAN+rVV10's value. RPBE, without dispersion, has the opposite sign to r²SCAN+rVV10."}], "states": [{"state": "the path's start", "is": "a minimum", "energy_eV": -1.01, "lengths_Å": {"Mo191–C194": 2.29, "Mo191–C195": 2.28, "Mo191–C196": 2.27, "Mo191–C197": 2.27, "Mo191–C198": 2.28, "Mo191–C199": 2.28, "Mo191–H153": 4.17, "Mo191–N134": 5.05, "N134–H153": 1.02}, "bonded_neighbours_Å": {"N134": "H153 1.02, Ti116 2.03, Ti117 2.03, Ti115 2.03", "H153": "N134 1.02", "Mo191": "12 C at 2.27 to 2.29", "C194": "C195 1.42, C199 1.42, C193 1.50, Mo191 2.29", "C195": "H205 1.09, C196 1.42, C194 1.42, Mo191 2.28", "C196": "H206 1.08, C195 1.42, C197 1.42, Mo191 2.27", "C197": "H207 1.08, C198 1.42, C196 1.42, Mo191 2.27", "C198": "H208 1.09, C197 1.42, C199 1.42, Mo191 2.28", "C199": "H209 1.09, C198 1.42, C194 1.42, Mo191 2.28"}, "bader_charges_e": {"N134": -1.45, "H153": 0.36, "Mo191": 1.01, "C194": -0.1, "C195": -0.12, "C196": -0.11, "C197": -0.11, "C198": -0.12, "C199": -0.14, "sum over the atoms from the gas": -0.01}, "work_function_eV": 2.52, "dipole_e_Å": 2.76}, {"state": "saddle 1", "is": "a saddle", "energy_eV": 0.7, "lengths_Å": {"Mo191–C194": 2.92, "Mo191–C195": 2.9, "Mo191–C196": 2.35, "Mo191–C197": 2.26, "Mo191–C198": 2.23, "Mo191–C199": 2.37, "Mo191–H153": 3.5, "Mo191–N134": 4.42, "N134–H153": 1.02}, "imaginary_wavenumber_per_cm": 103, "bonded_neighbours_Å": {"N134": "H153 1.02, Ti116 2.02, Ti117 2.03, Ti115 2.05", "H153": "N134 1.02", "Mo191": "10 C at 2.16 to 2.37", "C194": "C195 1.37, C199 1.46, C193 1.50", "C195": "H205 1.09, C194 1.37, C196 1.46", "C196": "H206 1.08, C197 1.42, C195 1.46, Mo191 2.35", "C197": "H207 1.08, C198 1.42, C196 1.42, Mo191 2.26", "C198": "H208 1.09, C197 1.42, C199 1.43, Mo191 2.23", "C199": "H209 1.08, C198 1.43, C194 1.46, Mo191 2.37"}, "bader_charges_e": {"N134": -1.45, "H153": 0.35, "Mo191": 1.14, "C194": -0.01, "C195": -0.03, "C196": -0.15, "C197": -0.16, "C198": -0.2, "C199": -0.2}, "work_function_eV": 2.62, "dipole_e_Å": 2.68}, {"state": "intermediate 1", "is": "a minimum", "energy_eV": 0.67, "lengths_Å": {"Mo191–C194": 3.04, "Mo191–C195": 3.03, "Mo191–C196": 2.35, "Mo191–C197": 2.24, "Mo191–C198": 2.21, "Mo191–C199": 2.33, "Mo191–H153": 3.4, "Mo191–N134": 4.33, "N134–H153": 1.02}}, {"state": "saddle 2", "is": "a saddle", "energy_eV": 0.78, "lengths_Å": {"Mo191–C194": 3.11, "Mo191–C195": 3.24, "Mo191–C196": 2.76, "Mo191–C197": 2.42, "Mo191–C198": 2.15, "Mo191–C199": 2.39, "Mo191–H153": 3.3, "Mo191–N134": 4.21, "N134–H153": 1.02}, "imaginary_wavenumber_per_cm": 120, "bonded_neighbours_Å": {"N134": "H153 1.02, Ti116 2.02, Ti117 2.03, Ti115 2.05", "H153": "N134 1.02", "Mo191": "9 C at 2.15 to 2.42", "C194": "C195 1.37, C199 1.44, C193 1.50", "C195": "H205 1.08, C194 1.37, C196 1.44", "C196": "H206 1.08, C197 1.39, C195 1.44", "C197": "H207 1.08, C196 1.39, C198 1.42, Mo191 2.42", "C198": "H208 1.09, C197 1.42, C199 1.45, Mo191 2.15", "C199": "H209 1.08, C194 1.44, C198 1.45, Mo191 2.39"}, "bader_charges_e": {"N134": -1.45, "H153": 0.34, "Mo191": 1.12, "C194": 0.0, "C195": -0.03, "C196": -0.06, "C197": -0.12, "C198": -0.24, "C199": -0.19}, "work_function_eV": 2.63, "dipole_e_Å": 2.67}, {"state": "intermediate 2", "is": "a minimum", "energy_eV": 0.59, "lengths_Å": {"Mo191–C194": 3.3, "Mo191–C195": 3.62, "Mo191–C196": 3.25, "Mo191–C197": 2.46, "Mo191–C198": 2.09, "Mo191–C199": 2.53, "Mo191–H153": 3.18, "Mo191–N134": 4.05, "N134–H153": 1.02}}, {"state": "saddle 3", "is": "a saddle", "energy_eV": 1.19, "lengths_Å": {"Mo191–C194": 3.39, "Mo191–C195": 4.04, "Mo191–C196": 3.98, "Mo191–C197": 3.26, "Mo191–C198": 2.37, "Mo191–C199": 2.36, "Mo191–H153": 2.52, "Mo191–N134": 2.99, "N134–H153": 1.03}, "imaginary_wavenumber_per_cm": 60, "bonded_neighbours_Å": {"N134": "H153 1.03, Ti116 2.02, Ti115 2.08, Ti117 2.11", "H153": "N134 1.03", "Mo191": "8 C at 2.18 to 2.37", "C194": "C195 1.38, C199 1.42, C193 1.50", "C195": "H205 1.09, C194 1.38, C196 1.41", "C196": "H206 1.08, C197 1.38, C195 1.41", "C197": "H207 1.09, C196 1.38, C198 1.41", "C198": "H208 1.08, C197 1.41, C199 1.43, Mo191 2.37", "C199": "H209 1.09, C194 1.42, C198 1.43, Mo191 2.36"}, "bader_charges_e": {"N134": -1.48, "H153": 0.33, "Mo191": 1.04, "C194": 0.0, "C195": -0.03, "C196": -0.02, "C197": -0.03, "C198": -0.18, "C199": -0.17}, "work_function_eV": 2.96, "dipole_e_Å": 2.41}, {"state": "the path's end", "is": "a minimum", "energy_eV": -0.91, "lengths_Å": {"Mo191–C194": 6.99, "Mo191–C195": 5.9, "Mo191–C196": 6.19, "Mo191–C197": 7.09, "Mo191–C198": 7.32, "Mo191–C199": 6.56, "Mo191–H153": 2.33, "Mo191–N134": 2.31, "N134–H153": 1.02}, "bonded_neighbours_Å": {"N134": "H153 1.02, Ti116 2.02, Ti117 2.09, Ti115 2.09, Mo191 2.31", "H153": "N134 1.02", "Mo191": "C216 2.20, C214 2.20, C212 2.21, C213 2.23, C215 2.23, C217 2.23, N135 2.30, N134 2.31, N145 2.33", "C194": "C199 1.40, C195 1.40, C193 1.51", "C195": "H205 1.09, C196 1.39, C194 1.40", "C196": "H206 1.09, C195 1.39, C197 1.39", "C197": "H207 1.08, C198 1.39, C196 1.39", "C198": "H208 1.08, C197 1.39, C199 1.39", "C199": "H209 1.09, C198 1.39, C194 1.40"}, "bader_charges_e": {"N134": -1.53, "H153": 0.39, "Mo191": 1.3, "C194": -0.01, "C195": -0.03, "C196": -0.02, "C197": -0.02, "C198": -0.02, "C199": -0.02}, "work_function_eV": 3.04, "dipole_e_Å": 2.34, "other_bonds_since_the_reactants": "N135–Mo191 and N145–Mo191 formed"}, {"state": "the surface after the step", "is": "a minimum", "lengths_Å": {"Mo191–H153": 2.3, "Mo191–N134": 2.32, "N134–H153": 1.02}, "bonded_neighbours_Å": {"N134": "H153 1.02, Ti116 2.02, Ti115 2.09, Ti117 2.09, Mo191 2.32", "H153": "N134 1.02", "Mo191": "C214 2.20, C216 2.21, C212 2.21, C217 2.23, C213 2.23, C215 2.23, N135 2.31, N134 2.32, N145 2.32"}, "bader_charges_e": {"N134": -1.53, "H153": 0.39, "Mo191": 1.3}, "work_function_eV": 3.08, "dipole_e_Å": 2.3, "other_bonds_since_the_reactants": "N135–Mo191 and N145–Mo191 formed"}, {"state": "the leaving gas", "is": "a molecule of C₈H₁₀", "bonded_neighbours_Å": {"C194": "C195 1.39, C199 1.39, C193 1.50", "C195": "H205 1.09, C196 1.39, C194 1.39", "C196": "H206 1.08, C195 1.39, C197 1.39", "C197": "H207 1.08, C196 1.39, C198 1.39", "C198": "H208 1.08, C199 1.39, C197 1.39", "C199": "H209 1.09, C198 1.39, C194 1.39"}, "bader_charges_e": {"C194": -0.01, "C195": -0.03, "C196": -0.01, "C197": -0.01, "C198": -0.01, "C199": -0.03}, "homo_lumo_gap_eV": {"r²SCAN+rVV10": 5.24}}], "vibrations_at_its_top": {"method": "r²SCAN+rVV10, harmonic, with imaginary wavenumbers written as negative", "moving_atoms": "C16H20Mo", "zero_point_energy_less_the_reactants_eV": -0.0, "wavenumbers_per_cm": [3182, 3169, 3163, 3162, 3153, 3144, 3139, 3131, 3109, 3094, 3093, 3084, 3079, 3052, 3041, 3037, 3009, 3008, 2996, 2991, 1605, 1569, 1519, 1499, 1497, 1488, 1485, 1483, 1478, 1476, 1472, 1462, 1452, 1431, 1412, 1390, 1388, 1376, 1348, 1336, 1327, 1321, 1273, 1262, 1210, 1208, 1180, 1177, 1151, 1137, 1100, 1086, 1073, 1069, 1048, 1033, 1016, 1001, 996, 991, 970, 967, 962, 906, 897, 890, 864, 847, 828, 815, 800, 795, 791, 772, 760, 736, 699, 636, 632, 605, 580, 556, 515, 484, 454, 434, 424, 400, 378, 375, 332, 315, 255, 238, 231, 212, 176, 166, 142, 129, 107, 93, 88, 84, 63, 54, 43, 36, 29, 22, -70]}, "positions_Å": {"saddle 3": "Ti115 0.35 4.54 14.24; Ti116 0.01 7.50 14.40; Ti117 -2.40 5.75 14.28; N134 -0.65 5.91 15.44; H153 -0.91 5.52 16.36; Mo191 0.60 6.59 18.07; C192 0.00 11.69 19.14; C193 0.32 10.45 19.98; C194 -0.60 9.31 19.70; C195 -1.56 8.89 20.59; C196 -2.46 7.85 20.27; C197 -2.44 7.28 19.03; C198 -1.50 7.70 18.06; C199 -0.51 8.64 18.45; H200 0.70 12.51 19.35; H201 0.06 11.47 18.07; H202 -1.01 12.05 19.34; H203 0.28 10.71 21.04; H204 1.35 10.15 19.76; H205 -1.63 9.38 21.56; H206 -3.20 7.54 21.01; H207 -3.18 6.53 18.76; H208 -1.68 7.47 17.01; H209 0.16 9.07 17.69; C210 5.02 7.51 19.31; C211 3.68 7.86 18.66; C212 2.61 6.85 18.95; C213 1.66 7.06 19.98; C214 0.60 6.15 20.21; C215 0.55 4.92 19.49; C216 1.60 4.62 18.58; C217 2.60 5.58 18.27; H218 5.78 8.27 19.09; H219 4.93 7.42 20.39; H220 5.40 6.55 18.93; H221 3.82 7.94 17.58; H222 3.35 8.84 19.01; H223 1.64 8.02 20.48; H224 -0.19 6.41 20.90; H225 -0.25 4.21 19.66; H226 1.55 3.71 17.99; H227 3.37 5.34 17.55", "the surface after the step": "Ti115 0.35 4.54 14.25; Ti116 0.00 7.52 14.36; Ti117 -2.41 5.73 14.25; N134 -0.69 5.93 15.41; H153 -0.87 5.48 16.32; Mo191 -0.02 7.52 16.95; C210 3.25 8.74 20.08; C211 2.71 8.58 18.66; C212 1.31 8.04 18.64; C213 0.20 8.94 18.66; C214 -1.13 8.42 18.63; C215 -1.37 7.01 18.65; C216 -0.25 6.12 18.64; C217 1.08 6.62 18.67; H218 4.27 9.13 20.07; H219 2.63 9.43 20.65; H220 3.25 7.78 20.60; H221 3.38 7.91 18.10; H222 2.73 9.55 18.14; H223 0.37 10.01 18.63; H224 -1.97 9.10 18.57; H225 -2.38 6.63 18.62; H226 -0.42 5.05 18.60; H227 1.92 5.94 18.65"}}, {"sort": "addition of the face's N–H to its PhEt ligand and its Mo", "equation": "Mo(PhEt)₂ → MoC₈H₁₀(H)* + C₈H₁₀*, with what it took from the face in brackets, in which further bonds part too", "reacting_bonds": {"where_the_path's_search_began": "at an NH bonded to three Ti, with that group's own hydrogen", "bonds_to_form": ["H156–C199", "Mo191–N137"], "bonds_to_break": ["N137–H156"], "bonds_free_to_break_or_stay": ["Mo191–C199"]}, "outcome": "Two saddles were found on the path. The product has a lower form, which a learned potential found and DFT relaxed, and the way to it wasn't calculated. The reaction energy is that form's.", "doubts": ["Some of these results are doubtful; see the notes after them."], "values": [{"quantity": "barrier, from the bound molecule to the highest saddle", "eV": {"r²SCAN+rVV10": 2.75, "optB88-vdW": 2.71, "rev-vdW-DF2": 2.89, "RPBE": 2.79}, "agreement": "The slab's 3 methods with dispersion span 0.18 eV, or 7% of r²SCAN+rVV10's value."}, {"quantity": "energy of the highest saddle, from the reactants apart", "eV": {"r²SCAN+rVV10": 1.74, "optB88-vdW": 1.58, "rev-vdW-DF2": 2.04, "RPBE": 3.37}, "agreement": "The slab's 3 methods with dispersion agree on the sign, and span 0.46 eV, or 26% of r²SCAN+rVV10's value. RPBE, without dispersion, has the same sign as r²SCAN+rVV10."}, {"quantity": "reaction energy with all the products on the surface, from the reactants apart", "eV": {"r²SCAN+rVV10": -1.46, "optB88-vdW": -1.87, "rev-vdW-DF2": -1.46, "RPBE": 0.49}, "agreement": "The slab's 3 methods with dispersion agree on the sign, and span 0.41 eV, or 28% of r²SCAN+rVV10's value. RPBE, without dispersion, has the opposite sign to r²SCAN+rVV10."}], "notes": ["Where two minima follow each other on the path, the saddle between them wasn't located. They can differ in conformation or in bonding."], "states": [{"state": "saddle 2", "is": "a saddle", "energy_eV": 1.74, "lengths_Å": {"H156–C199": 1.09, "Mo191–N137": 3.74, "N137–H156": 4.64, "Mo191–C199": 2.82}, "angles_deg": {"N137–H156–C199": 103, "Mo191–C199–H156": 112, "H156–N137–Mo191": 46, "C199–Mo191–N137": 98}, "imaginary_wavenumber_per_cm": 97, "bonded_neighbours_Å": {"N137": "Ti120 1.91, Ti121 1.92, Ti118 1.92", "H156": "C199 1.09", "Mo191": "8 C at 2.17 to 2.67", "C199": "H156 1.09, H209 1.11, C198 1.52, C194 1.52"}, "bader_charges_e": {"N137": -1.43, "H156": -0.02, "Mo191": 1.14, "C199": 0.06, "sum over the atoms from the gas": 0.01}, "moments_muB": {"cell": -0.99, "N137": 0.0, "H156": 0.0, "Mo191": -0.9, "C199": -0.01}, "work_function_eV": 2.81, "dipole_e_Å": 2.52, "other_bonds_since_the_reactants": "Mo191–C213, Mo191–C214 and Mo191–C215 parted"}, {"state": "the settled product", "bonded_neighbours_Å": {"N137": "Ti121 1.87, Ti118 2.05, Ti120 2.06, Mo191 1.96", "H156": "C199 1.10", "Mo191": "N137 1.96, N149 2.08, N136 2.09, C197 2.30, C196 2.32, C195 2.37, C198 2.38, C194 2.51", "C199": "H156 1.10, H209 1.11, C198 1.51, C194 1.52"}, "bader_charges_e": {"N137": -1.49, "H156": -0.03, "Mo191": 1.44, "C199": 0.09}, "work_function_eV": 2.67, "dipole_e_Å": 2.63}], "notes_on_the_results": {"doubts": ["By the path's end, Mo191–C212, Mo191–C213, Mo191–C214, Mo191–C215, Mo191–C216 and Mo191–C217 parted too. The energies include that.", "At saddle 2 none of the step's own bonds is clearly forming or breaking: each is either well beyond a bond's length or little changed by the unstable mode, in which H224 moves most. So it's either a very loose saddle or that of another motion on the way, such as a group's turning. Values that rest on it are this path's, and a better path may lie lower."]}}], "rates": {"about": "Rates are by transition-state theory, from each named method's energies on r²SCAN+rVV10's structures, with a value for each temperature. The spread is the range of the methods' logarithms. rev-vdW-DF2 and optB88-vdW are close kin, so their agreement shows little. Gases are ideal, with their translation, rigid rotation, symmetry number and spin. Calculated vibrations are r²SCAN+rVV10's harmonic ones, of the whole molecule and of the surface's light atoms that it engages. A small imaginary one counts as real, and any under 50 cm⁻¹ is raised to that. Estimated vibrations come from a rule of ours, which turns a gas's rigid motions into soft vibrations and is fitted to calculated ones, so their prefactors are only typical ones. On 919 calculated states, most of them outside that fit, it misses the free energy's thermal part by 12% on average (about 13-fold in a rate at 280 °C), and by far more with bulky ligands, so it's shifted to match a like calculated state where there is one. Every site is taken to cover 0.2 nm², to match the calculated one, to ignore its neighbours and to trap each molecule that strikes it while it's empty. Desorption follows from that by detailed balance. “At once” marks a constant over kT/h, about 10¹³ s⁻¹, where this theory fails and no spread is given. A reaction's rate is how fast an unreacted site is converted for good, if that were its only reaction. A product can fall back until its by-product leaves, or until a further step uses it up, which is assumed to take a second. Only the time that a site spends unreacted is counted, so a rate can exceed that step's. The rate includes the wait for a molecule, so it can't exceed the collisions, and methods that all reach that limit may still differ on the barrier. Tunnelling, other conformers and a weakly bound molecule's free gliding are left out, so the spread isn't the whole error. These are single steps on an ideal face, and not rates of growth.", "celsius": [150, 250, 350, 450], "gas_pressure_Pa": 10, "log10_collisions_with_a_site_per_second": [4.2, 4.1, 4.1, 4.0], "the_whole_molecule": {"vibrations": "calculated", "entropy_of_adsorption_J_per_mol_K_at_250_C_and_1_bar": -198, "desorption": {"log10_prefactor_per_second_at_250_C": 18.3, "arrhenius_activation_energy_eV_at_250_C": {"r²SCAN+rVV10": 0.9, "rev-vdW-DF2": 0.73, "optB88-vdW": 1.02}, "log10_rate_constant_per_second": {"r²SCAN+rVV10": [7.5, 9.6, 11.0, 11.9], "rev-vdW-DF2": [9.5, 11.2, 12.3, 13.1], "optB88-vdW": [6.0, 8.4, 10.0, 11.1], "spread": [3.5, 2.8, 2.3, 2.0]}}, "log10_share_of_sites_taken_if_it_did_not_react": {"r²SCAN+rVV10": [-3.4, -5.5, -6.9, -7.9], "rev-vdW-DF2": [-5.3, -7.1, -8.2, -9.0], "optB88-vdW": [-1.9, -4.3, -5.9, -7.0], "spread": [3.4, 2.8, 2.3, 2.0]}}, "reactions": [{"equation": "Mo(PhEt)₂ → Mo(PhEt)* + PhEt", "vibrations": "calculated", "over_its_transition_state_from_the_bound_molecule": {"log10_prefactor_per_second_at_250_C": 13.1, "arrhenius_activation_energy_eV_at_250_C": {"r²SCAN+rVV10": 2.19, "rev-vdW-DF2": 2.18, "optB88-vdW": 2.1}, "log10_rate_constant_per_second": {"r²SCAN+rVV10": [-13.0, -8.0, -4.6, -2.2], "rev-vdW-DF2": [-12.8, -7.9, -4.5, -2.1], "optB88-vdW": [-11.9, -7.1, -3.9, -1.5], "spread": [1.1, 0.9, 0.7, 0.7]}}, "log10_reverse_rate_constant_per_second": {"r²SCAN+rVV10": [-14.7, -9.8, -6.6, -4.2], "rev-vdW-DF2": [-15.4, -10.4, -7.1, -4.6], "optB88-vdW": [-15.4, -10.4, -7.0, -4.6], "spread": [0.7, 0.6, 0.5, 0.4]}, "desorption_of_its_by_product": {"log10_prefactor_per_second_at_250_C": 16.9, "arrhenius_activation_energy_eV_at_250_C": {"r²SCAN+rVV10": 0.61, "rev-vdW-DF2": 0.55, "optB88-vdW": 0.78}, "log10_rate_constant_per_second": {"r²SCAN+rVV10": [9.5, 11.0, 11.9, 12.5], "rev-vdW-DF2": [10.3, 11.6, 12.4, 13.0], "optB88-vdW": [7.6, 9.4, 10.5, 11.4], "spread": [2.7, 2.2, 1.9, 1.6]}}, "log10_chance_that_a_colliding_molecule_reacts_before_it_leaves": {"r²SCAN+rVV10": [-20.5, -17.6, -15.6, -14.1], "rev-vdW-DF2": [-22.3, -19.1, -16.8, -15.2], "optB88-vdW": [-17.9, -15.5, -13.8, -12.6], "spread": [4.4, 3.6, 3.0, 2.6]}, "log10_rate_per_site_per_second_if_it_were_the_only_reaction": {"r²SCAN+rVV10": [-16.3, -13.5, -11.5, -10.0], "rev-vdW-DF2": [-18.2, -15.0, -12.7, -11.1], "optB88-vdW": [-13.8, -11.4, -9.7, -8.5], "spread": [4.4, 3.6, 3.0, 2.6]}}, {"equation": "Mo(PhEt)₂ → MoC₈H₁₀(H)* + C₈H₁₀*, with what it took from the face in brackets, in which further bonds part too", "vibrations": "calculated and estimated", "over_its_transition_state_from_the_bound_molecule": {"log10_prefactor_per_second_at_250_C": 13.1, "log10_rate_constant_per_second": {"r²SCAN+rVV10": [-19.6, -13.4, -9.1, -6.0], "rev-vdW-DF2": [-21.2, -14.7, -10.2, -7.0], "optB88-vdW": [-19.2, -13.0, -8.8, -5.8], "spread": [2.0, 1.7, 1.4, 1.2]}}, "log10_rate_per_site_per_second_if_it_were_the_only_reaction": {"r²SCAN+rVV10": [-23.0, -18.8, -16.0, -13.9], "rev-vdW-DF2": [-26.6, -21.7, -18.4, -16.0], "optB88-vdW": [-21.1, -17.3, -14.7, -12.8], "spread": [5.5, 4.4, 3.7, 3.2]}}]}, "run_times": ["placing of the adsorbate's starts, by geometry alone: 12 s on 4 vCPUs (AMD EPYC).", "relaxations with a learned potential, and not DFT, 2 runs (227 atoms): 5 to 67 s each on one shared H100.", "anneals by molecular dynamics, and relaxations with a learned potential, and not DFT, 3 runs (209 to 227 atoms): 36 to 72 s each on one shared H100.", "search for poses with the learned potential PET-MAD-S 1.6.0 and D3 (227 atoms): 2,837 s on 16 vCPUs (Intel Xeon).", "r²SCAN+rVV10 relaxation, with the learned potential PET-MAD choosing the steps, 12 runs (190 to 227 atoms): 239 to 4,141 s each on 32 vCPUs (AMD EPYC, Intel Xeon).", "r²SCAN+rVV10 single point, with a search for lower electronic states, 19 runs (190 to 227 atoms): 965 to 6,149 s each on 32 vCPUs (AMD EPYC, Intel Xeon).", "r²SCAN+rVV10 relaxation of a molecule in the DFT code, with the learned potential PET-MAD choosing the steps, 2 runs (37 atoms): 103 to 442 s each on 16 vCPUs (AMD EPYC).", "r²SCAN+rVV10 single point of a molecule in the DFT code, with a search for lower electronic states (37 atoms): 60 s on 16 vCPUs (AMD EPYC).", "search for the step's paths with the learned potential PET-MAD and D3(BJ), 2 runs (227 atoms): 10,394 to 16,618 s each on 16 vCPUs (Intel Xeon).", "r²SCAN+rVV10 search for saddles and their ends in the DFT code, with the learned potential PET-MAD choosing the steps, 4 runs (227 atoms): 9,074 to 55,184 s each on 32 vCPUs (AMD EPYC).", "r²SCAN+rVV10 relaxation of a molecule in the DFT code, with the learned potential PET-MAD choosing the steps (18 atoms): 110 s on 8 vCPUs (Intel Xeon).", "r²SCAN+rVV10 single point of a molecule in the DFT code, with a search for lower electronic states (18 atoms): 157 s on 8 vCPUs (Intel Xeon).", "rev-vdW-DF2 single point of a molecule in the DFT code, with a search for lower electronic states (37 atoms): 53 s on 16 vCPUs (AMD EPYC).", "optB88-vdW single point of a molecule in the DFT code, with a search for lower electronic states (37 atoms): 33 s on 16 vCPUs (AMD EPYC).", "RPBE single point of a molecule in the DFT code, with a search for lower electronic states (37 atoms): 58 s on 16 vCPUs (Intel Xeon).", "rev-vdW-DF2 single point of a molecule in the DFT code, with a search for lower electronic states (18 atoms): 90 s on 8 vCPUs (Intel Xeon).", "optB88-vdW single point of a molecule in the DFT code, with a search for lower electronic states (18 atoms): 87 s on 8 vCPUs (Intel Xeon).", "RPBE single point of a molecule in the DFT code, with a search for lower electronic states (18 atoms): 56 s on 8 vCPUs (Intel Xeon).", "rev-vdW-DF2 single point, with a search for lower electronic states, 3 runs (190 to 227 atoms): 553 to 1,495 s each on 32 vCPUs (AMD EPYC, Intel Xeon).", "optB88-vdW single point, with a search for lower electronic states, 3 runs (190 to 227 atoms): 544 to 581 s each on 32 vCPUs (AMD EPYC).", "RPBE single point, with a search for lower electronic states, 3 runs (190 to 227 atoms): 601 to 1,567 s each on 32 vCPUs (AMD EPYC, Intel Xeon).", "rev-vdW-DF2 single points on 6 structures in the DFT code, with a search for lower electronic states (227 atoms): 3,375 s on 32 vCPUs (AMD EPYC).", "optB88-vdW single points on 6 structures in the DFT code, with a search for lower electronic states (227 atoms): 5,327 s on 32 vCPUs (AMD EPYC).", "RPBE single points on 6 structures in the DFT code, with a search for lower electronic states (227 atoms): 7,809 s on 32 vCPUs (Intel Xeon).", "a run of the DFT code that needed more memory (227 atoms): 726 s on 60 vCPUs (AMD EPYC).", "r²SCAN+rVV10 single point, with a search for lower electronic states, 7 runs (227 atoms): 624 to 2,234 s each on 60 vCPUs (AMD EPYC, Intel Xeon).", "r²SCAN+rVV10 relaxation, with the learned potential PET-MAD choosing the steps (227 atoms): 1,081 s on 60 vCPUs (AMD EPYC).", "rev-vdW-DF2 single points on 4 structures in the DFT code, with a search for lower electronic states (227 atoms): 5,405 s on 60 vCPUs (Intel Xeon).", "optB88-vdW single points on 4 structures in the DFT code, with a search for lower electronic states (227 atoms): 2,148 s on 60 vCPUs (Intel Xeon).", "RPBE single points on 4 structures in the DFT code, with a search for lower electronic states (227 atoms): 1,756 s on 60 vCPUs (AMD EPYC).", "r²SCAN+rVV10 force constants by finite differences in the DFT code, 13 runs (190 to 227 atoms): 3,817 to 20,003 s each on 32 vCPUs (AMD EPYC, Intel Xeon).", "r²SCAN+rVV10 force constants by finite differences in the DFT code (37 atoms): 2,213 s on 16 vCPUs (AMD EPYC).", "r²SCAN+rVV10 force constants by finite differences in the DFT code (18 atoms): 1,283 s on 8 vCPUs (Intel Xeon)."]}